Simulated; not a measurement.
{"material": "amorphous Zr₀.₆Al₀.₄O₁.₈ on monolayer MoS₂", "family": "amorphous insulators on monolayer channels", "design": {"channel": "MoS2", "host": "Zr", "guest": "Al", "share": 0.4, "nitrogen": 0}, "what": "one periodic stack of amorphous Zr₀.₆Al₀.₄O₁.₈ and monolayer MoS₂, with two interfaces", "formula": "Al16Mo12Zr24H8O76S24", "method": "A stack is periodic, with one perfect trigonal prismatic sheet of 12 formula units between the two faces of a film of the insulator. The film was melted and quenched alone by the learned potential PET-MAD, with every mass set to 25 u, and four hydrogens on each face, which extra anions balance (two H₂O in an oxide). Restraints kept it within 21 Å, the anions apart, and each hydrogen on an anion near its face. That potential, with D3's dispersion, laid the sheet on the film and set the stack's height. Then r²SCAN+rVV10 relaxed its atoms for up to about eight steps at Γ, and r²SCAN at one other k-point lined up the sheet and the film's middle by the potentials at their atoms. The insulator's edges are medians over 6 cells of the glass alone, which PET-MAD quenched and r²SCAN relaxed. They are from PBE0 with 1/ε∞ of exact exchange, in one snapshot of PET-MAD's zero-point and 300 K vibrations. The sheet is cut from the 2H crystal, as r²SCAN+rVV10 relaxes that. Its edges are the free sheet's in HSE06, each moved as spin–orbit coupling moves r²SCAN's. The code is our DFT code, but for the crystal, the spin–orbit shifts and the glass's ε∞, which are VASP's.", "check_against_measurements": {"summary": "This method failed its check, against 20 barriers for holes by photoemission on MoS₂ and WS₂ of one or more layers. A change of insulator was 1.31 eV off (root mean square), where 0.5 was allowed and predicting no change gives 1.28. The values were 1.0 eV off, and the worst, one each of TiO₂ and ZnO, 2.5 eV. Three changes of channel on silica were 0.95 eV off, against 0.57. Six conduction edges by internal photoemission were from 0.4 eV too low to 1.4 eV too high. These figures are from before hydrogen was tethered to the anions in the melt. The channel's gap, which the barrier for electrons subtracts, is unchecked, as are the density, the permittivity and the bonds.", "properties": {}}, "caveats": ["The barriers rest on the dipoles of the film's faces, which the potential and the assumed amount of hydrogen set, and the standard errors leave that out. The potential feels no long-range field, and nothing keeps a film unpolarised. So a stack's barriers are for the film's middle, between faces whose own can differ by 2 eV. An insulator that is grown on a sheet may meet it quite differently, and its screening of the sheet's gap isn't included.", "A stack has a gap if r²SCAN gives it over 0.3 eV at its one k-point. The others are averaged in, and the mean is unsound if they are the majority.", "By our own rule, a cell is partly crystallised if its cations' strongest Bragg peak is over half a perfect crystal's. Glassy ones have 0.15 to 0.4 of it, and some lie between.", "The hybrid's gaps of these glasses can miss those of real films by about 2 eV either way. Silica's is 9.9 eV against a measured 8.9 (Afanas'ev and Stesmans, 2000).", "The quick quench leaves defects in some films, such as molecules of water, or silicon with under four anions."], "against_photoemission": "This very pair wasn't compared. In the check's ZrO₂ on monolayer MoS₂, the barrier for holes is 1.51 eV below one group's measured value. In the check's ZrO₂ on multilayer MoS₂, the barrier for holes is 0.23 eV above one group's measured value. Those two groups' measurements conflict by about 1.7 eV, once the calculated change with thickness is allowed for. This design may miss by another amount.", "this_stack": {"electron_barrier_ev": 2.37, "hole_barrier_ev": 1.621, "r2scan_gap_at_one_k_point_ev": 2.099}, "mean_of_all_stacks": {"electron_barrier_ev": 2.16, "hole_barrier_ev": 1.831, "percent_with_a_gap": 100.0}, "partly_crystallised": false, "strongest_bragg_peak_of_the_cations": 0.257, "closest_pair_across_without_hydrogen": {"atoms": "S–O", "angstrom": 3.08}, "hydrogens_on_no_anion": 0, "oxygens_with_two_or_more_hydrogens": 0, "quench_ps": 14.1, "structure_from_learned_potential": {"lattice_angstrom": [[11.0, 0.0, 0.0], [-5.5, 9.526, 0.0], [0.0, 0.0, 24.261]], "sites_fractional": [["Mo", 0.1474, 0.6299, 0.0714], ["S", 0.8148, 0.2963, 0.0073], ["S", 0.8133, 0.2971, 0.1355], ["Mo", 0.3149, 0.9629, 0.07], ["S", 0.9811, 0.6296, 0.0068], ["S", 0.979, 0.6301, 0.1349], ["Mo", 0.1464, 0.1296, 0.07], ["S", 0.8135, 0.7978, 0.0066], ["S", 0.8139, 0.7978, 0.1342], ["Mo", 0.3135, 0.463, 0.0713], ["S", 0.9794, 0.1306, 0.0069], ["S", 0.9808, 0.129, 0.1353], ["Mo", 0.4807, 0.7976, 0.0709], ["S", 0.1463, 0.462, 0.0081], ["S", 0.1484, 0.4639, 0.1361], ["Mo", 0.4786, 0.2942, 0.0695], ["S", 0.1472, 0.9629, 0.0061], ["S", 0.1491, 0.9637, 0.1331], ["Mo", 0.6462, 0.6301, 0.0703], ["S", 0.3125, 0.297, 0.0061], ["S", 0.3128, 0.2943, 0.1341], ["Mo", 0.8133, 0.9643, 0.0709], ["S", 0.4794, 0.6304, 0.0068], ["S", 0.481, 0.6313, 0.135], ["Mo", 0.647, 0.1294, 0.071], ["S", 0.3136, 0.7954, 0.0067], ["S", 0.3144, 0.7979, 0.1349], ["Mo", 0.8138, 0.4628, 0.0705], ["S", 0.4813, 0.1289, 0.006], ["S", 0.4797, 0.1296, 0.1344], ["Mo", 0.9804, 0.7965, 0.0703], ["S", 0.6473, 0.4634, 0.0061], ["S", 0.6441, 0.4598, 0.1332], ["Mo", 0.9807, 0.296, 0.0719], ["S", 0.6472, 0.9638, 0.007], ["S", 0.6469, 0.9637, 0.1353], ["O", 0.5038, 0.024, 0.7711], ["O", 0.8689, 0.0991, 0.5525], ["O", 0.6638, 0.8764, 0.484], ["Zr", 0.5402, 0.5591, 0.4124], ["O", 0.3339, 0.5527, 0.6089], ["O", 0.9051, 0.2247, 0.67], ["O", 0.6474, 0.4031, 0.5338], ["Al", 0.0357, 0.7971, 0.5303], ["O", 0.4393, 0.3729, 0.4533], ["O", 0.4663, 0.8225, 0.5552], ["O", 0.1451, 0.0525, 0.3582], ["Zr", 0.2121, 0.9159, 0.3853], ["O", 0.4984, 0.5897, 0.6876], ["O", 0.2481, 0.2801, 0.6612], ["O", 0.1186, 0.8182, 0.4583], ["O", 0.426, 0.2266, 0.7483], ["Al", 0.5083, 0.4348, 0.5195], ["Al", 0.9851, 0.3059, 0.4077], ["Zr", 0.5531, 0.4363, 0.292], ["Zr", 0.7791, 0.3453, 0.4966], ["O", 0.2205, 0.7317, 0.3727], ["O", 0.3968, 0.3207, 0.5672], ["Zr", 0.4366, 0.7976, 0.3494], ["O", 0.5341, 0.259, 0.3173], ["Al", 0.7344, 0.9227, 0.3131], ["O", 0.982, 0.5735, 0.6981], ["O", 0.0434, 0.4683, 0.5929], ["O", 0.9801, 0.3427, 0.4813], ["O", 0.0081, 0.4074, 0.794], ["O", 0.5016, 0.0878, 0.5482], ["Zr", 0.0099, 0.2488, 0.7435], ["O", 0.9223, 0.5593, 0.4798], ["Al", 0.8795, 0.236, 0.2927], ["Al", 0.4447, 0.7236, 0.4908], ["O", 0.1563, 0.1829, 0.4883], ["Zr", 0.9013, 0.7162, 0.2869], ["O", 0.4282, 0.984, 0.3541], ["O", 0.6044, 0.4165, 0.6597], ["O", 0.1655, 0.7328, 0.5423], ["O", 0.9916, 0.613, 0.8334], ["Zr", 0.0955, 0.6518, 0.6308], ["O", 0.1427, 0.3154, 0.3793], ["O", 0.4011, 0.4325, 0.2487], ["Al", 0.1279, 0.5613, 0.8306], ["O", 0.1769, 0.9766, 0.5455], ["O", 0.2541, 0.6801, 0.7859], ["O", 0.3366, 0.1175, 0.6326], ["Al", 0.931, 0.2676, 0.6002], ["O", 0.857, 0.5144, 0.3167], ["Al", 0.7414, 0.0187, 0.4363], ["O", 0.7129, 0.5991, 0.2406], ["O", 0.1036, 0.2902, 0.5679], ["Zr", 0.6801, 0.0761, 0.7125], ["Zr", 0.0795, 0.5811, 0.3143], ["Zr", 0.2474, 0.4071, 0.301], ["O", 0.7905, 0.7367, 0.6867], ["Zr", 0.3256, 0.9423, 0.5128], ["O", 0.0448, 0.0239, 0.6404], ["O", 0.117, 0.1569, 0.7599], ["O", 0.2008, 0.4573, 0.7157], ["O", 0.4013, 0.4093, 0.3535], ["Al", 0.6483, 0.5724, 0.6983], ["O", 0.2963, 0.7562, 0.657], ["Zr", 0.8744, 0.4859, 0.7638], ["Zr", 0.2008, 0.1571, 0.587], ["O", 0.2633, 0.5652, 0.4986], ["O", 0.6927, 0.4959, 0.7545], ["Al", 0.7153, 0.7531, 0.5127], ["O", 0.288, 0.6058, 0.306], ["O", 0.0748, 0.7123, 0.2613], ["O", 0.0249, 0.4929, 0.3955], ["Zr", 0.6542, 0.022, 0.5522], ["Zr", 0.5046, 0.7615, 0.6366], ["O", 0.6763, 0.7701, 0.5873], ["Zr", 0.8385, 0.5699, 0.4019], ["O", 0.8377, 0.2439, 0.3623], ["O", 0.9228, 0.1176, 0.4353], ["Al", 0.197, 0.4762, 0.562], ["O", 0.9794, 0.733, 0.6023], ["O", 0.7345, 0.2872, 0.7512], ["O", 0.4607, 0.6852, 0.4123], ["O", 0.5661, 0.8086, 0.2896], ["O", 0.1854, 0.5448, 0.8939], ["Zr", 0.8779, 0.8415, 0.6215], ["O", 0.2132, 0.9216, 0.7291], ["O", 0.8561, 0.8647, 0.3225], ["Zr", 0.3378, 0.8422, 0.7369], ["Al", 0.001, 0.1916, 0.5024], ["O", 0.8237, 0.0928, 0.7641], ["O", 0.6991, 0.1723, 0.2781], ["Al", 0.3261, 0.4583, 0.67], ["O", 0.1523, 0.198, 0.2688], ["O", 0.362, 0.8198, 0.4595], ["O", 0.7348, 0.6527, 0.4493], ["O", 0.6608, 0.9658, 0.3719], ["O", 0.0286, 0.9208, 0.2495], ["O", 0.5297, 0.6064, 0.5056], ["O", 0.9969, 0.7484, 0.364], ["O", 0.8837, 0.0807, 0.2874], ["O", 0.3243, 0.0744, 0.4403], ["O", 0.0407, 0.3875, 0.2804], ["O", 0.7674, 0.2552, 0.5723], ["Al", 0.02, 0.0331, 0.3017], ["O", 0.6997, 0.357, 0.4173], ["Zr", 0.2531, 0.2186, 0.4183], ["O", 0.5867, 0.1766, 0.6708], ["Zr", 0.1417, 0.6345, 0.4584], ["O", 0.5289, 0.8554, 0.7116], ["Zr", 0.6212, 0.1769, 0.3642], ["Al", 0.5956, 0.3104, 0.7214], ["O", 0.6826, 0.1308, 0.4639], ["O", 0.658, 0.9839, 0.6309], ["O", 0.893, 0.8282, 0.5289], ["O", 0.6763, 0.5801, 0.3506], ["Zr", 0.242, 0.1158, 0.7136], ["Zr", 0.535, 0.2502, 0.6049], ["H", 0.1924, 0.1928, 0.2343], ["H", 0.6462, 0.1661, 0.2458], ["H", 0.1075, 0.9335, 0.2279], ["H", 0.6795, 0.6412, 0.2141], ["H", 0.2233, 0.5397, 0.7381], ["H", 0.2834, 0.5951, 0.9022], ["H", 0.4807, 0.0971, 0.7788], ["H", 0.0163, 0.7097, 0.837]]}, "structure_after_r2scan": {"lattice_angstrom": [[11.0, 0.0, 0.0], [-5.5, 9.526, 0.0], [0.0, 0.0, 24.261]], "sites_fractional": [["Mo", 0.192, 0.5843, 0.0722], ["S", 0.8588, 0.2512, 0.008], ["S", 0.8593, 0.2518, 0.1371], ["Mo", 0.359, 0.9178, 0.0726], ["S", 0.0255, 0.5841, 0.0077], ["S", 0.0254, 0.5837, 0.1365], ["Mo", 0.1917, 0.0844, 0.0722], ["S", 0.8593, 0.7511, 0.0077], ["S", 0.8598, 0.7518, 0.1359], ["Mo", 0.3581, 0.4175, 0.0727], ["S", 0.0256, 0.0851, 0.0077], ["S", 0.0249, 0.0849, 0.1363], ["Mo", 0.5256, 0.7523, 0.0721], ["S", 0.1924, 0.4177, 0.0081], ["S", 0.1918, 0.418, 0.137], ["Mo", 0.5251, 0.2509, 0.0724], ["S", 0.1924, 0.9177, 0.008], ["S", 0.1921, 0.9177, 0.1366], ["Mo", 0.6922, 0.5845, 0.072], ["S", 0.3585, 0.2513, 0.0081], ["S", 0.358, 0.2504, 0.137], ["Mo", 0.8589, 0.9183, 0.072], ["S", 0.5247, 0.5844, 0.0079], ["S", 0.5252, 0.5859, 0.1357], ["Mo", 0.6925, 0.0848, 0.0727], ["S", 0.3585, 0.7515, 0.0079], ["S", 0.3587, 0.751, 0.1369], ["Mo", 0.8589, 0.4179, 0.0722], ["S", 0.5257, 0.0844, 0.0083], ["S", 0.5257, 0.0848, 0.1371], ["Mo", 0.0258, 0.7505, 0.0723], ["S", 0.6918, 0.4174, 0.0078], ["S", 0.6919, 0.4174, 0.1365], ["Mo", 0.0257, 0.2517, 0.0723], ["S", 0.6922, 0.9187, 0.0078], ["S", 0.6926, 0.9178, 0.1369], ["O", 0.4913, 0.0408, 0.7707], ["O", 0.8572, 0.1112, 0.5526], ["O", 0.6492, 0.8907, 0.4831], ["Zr", 0.5253, 0.5725, 0.4119], ["O", 0.3197, 0.5684, 0.6084], ["O", 0.8917, 0.2405, 0.6694], ["O", 0.6349, 0.4168, 0.5329], ["Al", 0.0247, 0.8141, 0.5298], ["O", 0.4259, 0.3867, 0.4534], ["O", 0.4502, 0.8379, 0.5538], ["O", 0.1306, 0.0639, 0.3578], ["Zr", 0.1999, 0.9293, 0.3848], ["O", 0.4866, 0.6058, 0.6863], ["O", 0.2369, 0.2963, 0.6604], ["O", 0.1051, 0.8317, 0.4575], ["O", 0.4179, 0.2455, 0.7479], ["Al", 0.4967, 0.4504, 0.5192], ["Al", 0.9729, 0.3189, 0.4071], ["Zr", 0.5361, 0.442, 0.293], ["Zr", 0.7667, 0.3595, 0.4953], ["O", 0.2068, 0.7449, 0.3713], ["O", 0.386, 0.338, 0.5673], ["Zr", 0.4225, 0.8097, 0.3482], ["O", 0.5161, 0.2662, 0.3198], ["Al", 0.7207, 0.9327, 0.3118], ["O", 0.9706, 0.5898, 0.6981], ["O", 0.0293, 0.4837, 0.5926], ["O", 0.9655, 0.3548, 0.4807], ["O", 0.9958, 0.4225, 0.7935], ["O", 0.4912, 0.1027, 0.5479], ["Zr", 0.9976, 0.2644, 0.7427], ["O", 0.9083, 0.5728, 0.4779], ["Al", 0.8644, 0.2465, 0.2925], ["Al", 0.4311, 0.7386, 0.4897], ["O", 0.1437, 0.1959, 0.4887], ["Zr", 0.8838, 0.7225, 0.2836], ["O", 0.415, 0.9951, 0.354], ["O", 0.5946, 0.4343, 0.6582], ["O", 0.1514, 0.7461, 0.5416], ["O", 0.9749, 0.6209, 0.837], ["Zr", 0.0818, 0.6682, 0.6303], ["O", 0.1292, 0.3265, 0.3791], ["O", 0.3839, 0.4371, 0.249], ["Al", 0.1134, 0.5737, 0.8321], ["O", 0.1676, 0.9922, 0.5448], ["O", 0.238, 0.6947, 0.7871], ["O", 0.3247, 0.133, 0.6319], ["Al", 0.9187, 0.2829, 0.5997], ["O", 0.8405, 0.5244, 0.3162], ["Al", 0.7285, 0.0318, 0.4353], ["O", 0.6934, 0.5947, 0.2395], ["O", 0.0909, 0.3064, 0.5673], ["Zr", 0.6675, 0.0927, 0.7123], ["Zr", 0.0647, 0.5932, 0.3136], ["Zr", 0.2308, 0.4177, 0.3005], ["O", 0.7769, 0.756, 0.6844], ["Zr", 0.3151, 0.9554, 0.5132], ["O", 0.0322, 0.0426, 0.638], ["O", 0.1066, 0.1741, 0.759], ["O", 0.1894, 0.4725, 0.7157], ["O", 0.3862, 0.4218, 0.3538], ["Al", 0.6378, 0.5901, 0.6968], ["O", 0.2829, 0.7714, 0.6573], ["Zr", 0.8633, 0.5027, 0.7644], ["Zr", 0.1892, 0.1735, 0.5859], ["O", 0.2493, 0.5801, 0.4978], ["O", 0.6835, 0.5149, 0.753], ["Al", 0.7025, 0.7683, 0.511], ["O", 0.2727, 0.6167, 0.3056], ["O", 0.0526, 0.7129, 0.2566], ["O", 0.0133, 0.5044, 0.3946], ["Zr", 0.6427, 0.0347, 0.5524], ["Zr", 0.4896, 0.777, 0.6365], ["O", 0.6622, 0.7894, 0.585], ["Zr", 0.8238, 0.5848, 0.4006], ["O", 0.8249, 0.2553, 0.3623], ["O", 0.9097, 0.1303, 0.4355], ["Al", 0.1831, 0.4924, 0.5614], ["O", 0.968, 0.7524, 0.6021], ["O", 0.7246, 0.305, 0.7505], ["O", 0.4464, 0.6988, 0.4117], ["O", 0.5515, 0.8206, 0.2881], ["O", 0.1722, 0.556, 0.8955], ["Zr", 0.8643, 0.8611, 0.6191], ["O", 0.2045, 0.94, 0.7287], ["O", 0.8414, 0.8726, 0.3185], ["Zr", 0.325, 0.8565, 0.7375], ["Al", 0.9884, 0.2048, 0.5022], ["O", 0.8116, 0.1093, 0.7639], ["O", 0.6842, 0.1836, 0.2786], ["Al", 0.3138, 0.474, 0.6693], ["O", 0.1357, 0.2082, 0.2674], ["O", 0.3473, 0.8334, 0.4581], ["O", 0.7215, 0.669, 0.4482], ["O", 0.6484, 0.9756, 0.3711], ["O", 0.0237, 0.9307, 0.2497], ["O", 0.516, 0.6211, 0.5044], ["O", 0.985, 0.7577, 0.3607], ["O", 0.8713, 0.0922, 0.2877], ["O", 0.3116, 0.0885, 0.4396], ["O", 0.0253, 0.3983, 0.2803], ["O", 0.7558, 0.2677, 0.5706], ["Al", 0.0073, 0.0424, 0.3004], ["O", 0.6875, 0.372, 0.4165], ["Zr", 0.2407, 0.2315, 0.4184], ["O", 0.5766, 0.1945, 0.67], ["Zr", 0.128, 0.6481, 0.4571], ["O", 0.5157, 0.8701, 0.7118], ["Zr", 0.6087, 0.188, 0.3657], ["Al", 0.587, 0.3292, 0.7201], ["O", 0.6685, 0.1443, 0.4614], ["O", 0.6441, 0.9988, 0.6309], ["O", 0.8804, 0.8431, 0.5276], ["O", 0.6606, 0.5917, 0.3499], ["Zr", 0.2342, 0.1347, 0.7131], ["Zr", 0.5231, 0.2656, 0.604], ["H", 0.1992, 0.2063, 0.2406], ["H", 0.6274, 0.1707, 0.2467], ["H", 0.1048, 0.9388, 0.2311], ["H", 0.6506, 0.6277, 0.2128], ["H", 0.2095, 0.5541, 0.738], ["H", 0.2714, 0.5934, 0.8993], ["H", 0.4676, 0.1138, 0.778], ["H", 0.9932, 0.713, 0.847]]}, "definitions": "The barrier for holes is the channel's valence edge less the insulator's, and that for electrons is the insulator's conduction edge less the channel's. By our own rule, the glass's valence edge passes over one filled level for every 20 anions, which in oxides usually puts it 0.2 to 0.7 eV under the highest, and with nitrogen can put it further. Its conduction edge passes over up to as many empty levels that are spread over fewer than ten atoms.", "run_times": ["r²SCAN and HSE06 on the channel in our DFT code, 2 runs (3 to 12 atoms): 8 to 30 s each on 16 vCPUs (AMD EPYC, Intel Xeon).", "melt, quench and vibrations of the glass with PET-MAD, 6 runs (112 atoms): 2,454 to 3,212 s each on 4 vCPUs (AMD EPYC).", "r²SCAN relaxation of the glass in our DFT code, 6 runs (112 atoms): 98 to 473 s each on 16 vCPUs (AMD EPYC, Intel Xeon).", "levels of the glass in our DFT code, once with HSE06 and twice with dielectric-dependent PBE0, 6 runs (112 atoms): 279 to 484 s each on 16 vCPUs (AMD EPYC, Intel Xeon).", "melt and quench of the film with PET-MAD, 16 runs (124 atoms): 737 to 2,290 s each on 4 vCPUs (AMD EPYC, Intel Xeon).", "relaxation of the sheet on the film with PET-MAD and D3, 16 runs (160 atoms): 459 to 663 s each on 4 vCPUs (AMD EPYC).", "r²SCAN+rVV10 relaxation of the stack in our DFT code, 16 runs (160 atoms): 52 to 189 s each on 16 vCPUs (AMD EPYC, Intel Xeon)."]}